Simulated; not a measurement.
{"formula": "In3Te", "space_group": "Imma", "property": "band gap", "method": {"name": "HSE06, without phonons or spin–orbit coupling, but for the values that name the coupling", "program": "dft", "known_error": "In our tests HSE06 closed several narrow gaps, of up to 0.3 eV, and an optical one of 0.75 eV. A zero can also be false where the real crystal has a lower symmetry."}, "notes": ["The calculation keeps the crystal's symmetry, so it could miss a gap that needs orbitals or charges to order, or atoms to pair."], "caution": "The crystal's structure or ground state is in some doubt; see the notes after the results.", "values": {"band_gap_eV": 0.0, "band_gap_with_spin_orbit_eV": 0.0}, "structure": {"cell": {"a": 8.324, "b": 8.37, "c": 6.52}, "sites": [["In", "4e", 0, 0.25, 0.0958], ["In", "8g", 0.25, 0.0135, 0.25], ["Te", "4e", 0, 0.25, 0.6383]], "relaxed_in": "r²SCAN+rVV10", "starting_structure": "a calculated one from the Alexandria database"}, "ground_state": {"method": "r²SCAN+rVV10", "program": "dft", "energy_above_hull_meV_per_atom": 54, "band_gap_eV": 0.0, "band_gap_with_spin_orbit_eV": 0.0, "magnetic_order": "none"}, "notes_on_the_results": {"notes": ["When HSE06 is made self-consistent with spin–orbit coupling, there is still no gap.", "The remaining notes are on the crystal's structure and ground state.", "The crystal's relaxation moved far from the starting structure.", "The crystal's relaxation began in space group Pnma with 16 atoms in the primitive cell, and ended within 0.03 Å of the higher symmetry of space group Imma."]}, "run_times": {"this_property": ["HSE06 single point with band energies (8 atoms, 4×4×4 k-mesh, bands at 6 k-points): 60 s on 16 vCPUs (AMD EPYC).", "r²SCAN+SOC single point with band energies (8 atoms, 5×5×5 k-mesh, with a search for the band edges over many further k-points): 9 s on 16 vCPUs (AMD EPYC).", "HSE06+SOC single point with band energies (8 atoms, 4×4×4 k-mesh, bands at 2 k-points): 1.8 min on 32 vCPUs (AMD EPYC).", "r²SCAN single point, 2 runs (8 atoms): 5 s (45 k-points) and 16 s (360 k-points) on 4 vCPUs (AMD EPYC).", "r²SCAN single point with band energies (8 atoms, 192 k-points, bands at 176 k-points): 12 s on 16 vCPUs (AMD EPYC).", "Together these used 80 vCPU-minutes."]}}